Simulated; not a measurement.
{"formula": "CeAl", "space_group": "Cmcm", "property": "vacancy", "of": {"defect": "Ce vacancy", "charge": 0}, "method": {"name": "r²SCAN supercell, relaxed in a fixed cell", "program": "dft", "known_error": "In 25 pure metals the vacancy's energy was 0.3 eV from the measured one on average and up to 1.1 eV off; no alloy or metallic compound was checked, and of magnetic compounds only two oxides, whose O vacancies were 0.3 and 0.9 eV too high."}, "notes": ["The remaining notes are on the crystal's structure and ground state.", "r²SCAN leaves the 4f electron of trivalent Ce at the Fermi level, which can make an insulator a metal. A partly filled 4f shell has several states in r²SCAN, and a calculation can end in one that is up to 0.1 eV per atom above the lowest.", "r²SCAN can give a metal moments that are too large, or that the real one lacks, and can choose the wrong order."], "caution": "Some of these results are doubtful; see the notes after them.", "structure": {"cell": {"a": 9.305, "b": 7.648, "c": 5.626}, "sites": [["Ce", "8g", 0.1803, 0.3348, 0.25], ["Al", "4a", 0, 0, 0], ["Al", "4c", 0, 0.6924, 0.25]], "relaxed_in": "r²SCAN", "starting_structure": "a calculated one from the Materials Project"}, "values": {"formation_energy_with_its_atom_put_in_its_element_eV": null, "element_as": null, "change_of_net_moment_muB": null}, "ground_state": {"method": "r²SCAN", "program": "dft", "energy_above_hull_meV_per_atom": 13, "magnetic_order": "ferromagnetic", "kind_of_order_is_decided_in_this_method": false}, "notes_on_the_results": {"notes": ["Those differ slightly, which adds to the error of any difference between the runs, and can by itself fail a check.", "Its energy isn't settled. The supercell's run with the atom put back didn't finish, so it isn't known how much the crystal itself gains by distorting. In a supercell of 64 atoms that repeats every 9.3 Å, the calculation gave 1.91 eV for the vacancy on Ce, against fcc Ce (space group Fm-3m). The cell's net moment changed by −1.79 μB. A lone vacancy's energy in this crystal may be very different, so nothing here counts as a value. A learned potential (PET-OMat) gave DFT its first guess.", "The remaining notes are on the crystal's structure and ground state.", "A distortion to a lower symmetry shifts atoms by up to 0.01 Å, which is averaged out in the structure that is given."]}, "run_times": {"this_property": ["The learned potential PET-OMat, relaxations of a supercell with a vacancy (63 atoms, 2 defect positions): 32 s on 16 vCPUs (AMD EPYC).", "r²SCAN relaxation in a fixed cell, 4 runs (15 k-points, spin-polarised): from 13 min (63 atoms, 5 steps) to 24 min (63 atoms, 6 steps) on 16 vCPUs (AMD EPYC), summing to 71 min.", "r²SCAN single point, with its SCF unconverged (32 atoms, 200 k-points, spin-polarised): 22 min on 16 vCPUs (AMD EPYC).", "r²SCAN single point, with its SCF unconverged, 2 runs (64 atoms, 100 k-points, spin-polarised): 3.4 to 3.5 h each on 32 vCPUs (AMD EPYC).", "r²SCAN single point (32 atoms, 200 k-points, spin-polarised): 78 min on 32 vCPUs (Intel Xeon).", "r²SCAN single point (32 atoms, 30 k-points, spin-polarised): 20 min on 16 vCPUs (AMD EPYC).", "r²SCAN single point, 2 runs (63 atoms, 15 k-points, spin-polarised): 13 to 14 min each on 16 vCPUs (AMD EPYC).", "r²SCAN single point, 2 runs (63 atoms, 100 k-points, spin-polarised): 50 to 56 min each on 32 vCPUs (AMD EPYC).", "r²SCAN single point, out of memory (64 atoms, 100 k-points, spin-polarised): 6 s on 32 vCPUs (AMD EPYC).", "Together these used 355 vCPU-hours.", "Its runs, timed or not, include those on the perfect crystal, but not any shared ones behind its element's energy."]}}